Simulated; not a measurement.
{"formula": "SrCa3Ti4O12", "space_group": "Pm", "property": "spin–orbit splittings at the band edges", "method": {"name": "r²SCAN with spin–orbit coupling", "program": "dft", "known_error": "In our tests on 11 semiconductors with no atom heavier than tellurium, r²SCAN's split-off energies were typically 5% under the measured ones (in Carrier and Wei, arXiv:cond-mat/0403409), while its gaps are usually too narrow, and its spin splittings have had only one test against measurement (Sakano et al., arXiv:1205.3005)."}, "notes": ["The bands, and so the gap, were made self-consistent with spin–orbit coupling, with no atom moved.", "Coordinates of k are in the reciprocal axes of the conventional cell.", "The remaining notes are on the crystal's structure and ground state.", "The gap in r²SCAN is typically 20 to 30% too narrow, by our tests."], "structure": {"cell": {"a": 5.421, "b": 7.679, "c": 5.462, "beta": 89.87}, "sites": [["Sr", "1a", -0.0031, 0, -0.0026], ["Ca", "1a", 0.4854, 0, 0.5129], ["Ca", "1b", 0.497, 0.5, 0.4457], ["Ca", "1b", 0.9851, 0.5, 0.9358], ["Ti", "2c", 0.4865, 0.252, 0.9775], ["Ti", "2c", 0.9892, 0.2535, 0.4719], ["O", "1a", 0.5466, 0, 0.9554], ["O", "1a", 0.926, 0, 0.4778], ["O", "1b", 0.0665, 0.5, 0.4864], ["O", "1b", 0.4225, 0.5, 0.0045], ["O", "2c", 0.2179, 0.2267, 0.7586], ["O", "2c", 0.2865, 0.2126, 0.267], ["O", "2c", 0.7154, 0.291, 0.6954], ["O", "2c", 0.7848, 0.2871, 0.1919]], "relaxed_in": "r²SCAN", "starting_structure": "a calculated one from the Materials Project"}, "values": {"r²SCAN_gap_without_the_coupling_eV": 2.73, "r²SCAN_gap_with_the_coupling_eV": 2.73, "valence_top_at": "zone-boundary point k = (0.5, 0, 0.5)", "conduction_bottom_at": "Γ", "valence_spin_splitting_meV": 0, "valence_spin_splitting_coefficient_α_eV_Å": "under 0.05", "conduction_spin_splitting_meV": 0, "conduction_spin_splitting_coefficient_α_eV_Å": 0.09}, "ground_state": {"method": "r²SCAN", "program": "dft", "energy_above_hull_meV_per_atom": 11, "magnetic_order": "none"}, "notes_on_the_results": {"notes": ["Without the coupling, neither edge is a threefold level that lies clear of the other bands, so no split-off energy is given.", "Spins at the valence edge: the band's two branches lie within 1 meV of each other. Near the zone-boundary point k = (0.5, 0, 0.5) they have no splitting that is linear in k, or one with a coefficient under 0.05 eV Å. The fit gives about 0.010, which is too small to be resolved here.", "Spins at the conduction edge: the band's two branches lie within 1 meV of each other. Near Γ they part by 2αk, with a linear coefficient α of 0.09 eV Å along [0 0 1] and next to nothing across it. The spins keep mostly to one axis, along [0 1 0]. Their component along it makes up 100% of their squared length, with each direction of k weighted by its splitting squared. Rashba's pattern makes up 54% of the spins' squared length, with the same weights."]}, "run_times": {"this_property": ["r²SCAN+SOC single point with band energies (20 atoms, 36 k-points, with a search for the band edges over many further k-points): 71 s on 16 vCPUs (AMD EPYC)."]}}